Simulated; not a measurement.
{"series": "Loss of X from MoCl3X2 as a radical, in the gas", "what_changes": "the ligand X", "about": "These values are gathered from the members' own records, and the series may have further members that aren't given here. A pair of members is compared in the methods that have both. The methods disagree on it if two put it in opposite orders, each by more than any stated margin, and it's otherwise too close to tell if one is within that margin. Signs are counted likewise. A percentage is null where the mean size is within the margin. Agreement between methods doesn't show that they're right.", "quantities": [{"quantity": "the reaction's enthalpy at 298 K, in kJ/mol", "methods_and_checks": ["Single points, in Gaussian bases, on PBE0-D3(BJ) structures, with shared vibrational and spin–orbit terms. CCSD(T) is in a triple-zeta basis, with MP2's correction to quadruple zeta. A member may never have been made. The check that follows covers only the members that are marked as within it. On 30 measured transition metals' bond enthalpies (nearly all to F, Cl or methyl, and none of them to Zr or Hf), ωB97M-V is off by a mean of 18 kJ/mol (4.8%), and passes the marks that were set beforehand."], "members": [{"member": "MoF2Cl3 (X = F)", "note": "It's within the check.", "ωB97M-V": 333.1, "PBE0-D3(BJ)": 334.1, "r²SCAN-D4": 371.4, "ωB97M(2)": 346.6, "CCSD(T)": 335.4}, {"member": "MoCl3(NH2)2 (X = NH2, amido)", "ωB97M-V": 231.6, "PBE0-D3(BJ)": 236.1, "r²SCAN-D4": 246.3, "ωB97M(2)": 254.0, "CCSD(T)": 247.8}, {"member": "MoCl3(NMe2)2 (X = NMe2, dimethylamido)", "note": "ωB97M-V's reaction energy is 37 kJ/mol below CCSD(T)'s 224 (both electronic), so the main value is unsure.", "ωB97M-V": 175.2, "PBE0-D3(BJ)": 181.5, "r²SCAN-D4": 191.5, "ωB97M(2)": 211.6, "CCSD(T)": 211.8}, {"member": "MoCl3(OH)2 (X = OH, hydroxo)", "ωB97M-V": 268.5, "PBE0-D3(BJ)": 270.1, "r²SCAN-D4": 293.6, "ωB97M(2)": 288.3, "CCSD(T)": 279.2}, {"member": "MoCl3(OiPr)2 (X = OiPr, isopropoxo)", "note": "ωB97M-V's reaction energy is 28 kJ/mol below CCSD(T)'s 295 (both electronic), so the main value is unsure.", "ωB97M-V": 255.8, "PBE0-D3(BJ)": 256.9, "r²SCAN-D4": 273.1, "ωB97M(2)": 287.5, "CCSD(T)": 283.8}], "agreement": {"margin": 4.0, "all methods": {"on_each_member's_sign": {"agree": 5, "disagree": 0}, "on_each_pair's_order": {"agree": 9, "disagree": 1}}, "PBE0-D3(BJ) against ωB97M-V": {"on_each_member's_sign": {"agree": 5, "disagree": 0}, "on_each_pair's_order": {"agree": 10, "disagree": 0}, "mean_difference": 2.9, "mean_absolute_difference_as_percent_of_the_mean_size": 1.1, "mean_absolute_difference_in_changes_between_members_as_percent_of_their_mean_size": 4.0}, "r²SCAN-D4 against ωB97M-V": {"on_each_member's_sign": {"agree": 5, "disagree": 0}, "on_each_pair's_order": {"agree": 10, "disagree": 0}, "mean_difference": 22.3, "mean_absolute_difference_as_percent_of_the_mean_size": 8.8, "mean_absolute_difference_in_changes_between_members_as_percent_of_their_mean_size": 15.9}, "ωB97M(2) against ωB97M-V": {"on_each_member's_sign": {"agree": 5, "disagree": 0}, "on_each_pair's_order": {"agree": 9, "disagree": 0, "too_close_to_tell": 1}, "mean_difference": 24.8, "mean_absolute_difference_as_percent_of_the_mean_size": 9.8, "mean_absolute_difference_in_changes_between_members_as_percent_of_their_mean_size": 16.4}, "CCSD(T) against ωB97M-V": {"on_each_member's_sign": {"agree": 5, "disagree": 0}, "on_each_pair's_order": {"agree": 9, "disagree": 1}, "mean_difference": 18.8, "mean_absolute_difference_as_percent_of_the_mean_size": 7.4, "mean_absolute_difference_in_changes_between_members_as_percent_of_their_mean_size": 24.4}}}, {"quantity": "the length of the bond that breaks, in Å", "methods_and_checks": ["Relaxed in PBE0-D3(BJ), in the DFT code. On 33 measured gas-phase bond lengths, PBE0-D3(BJ) is off by a mean of 0.009 Å (0.5%), and passes the marks that were set beforehand."], "members": [{"member": "MoF2Cl3 (X = F)", "PBE0-D3(BJ)": 1.803}, {"member": "MoCl3(NH2)2 (X = NH2, amido)", "PBE0-D3(BJ)": 1.911}, {"member": "MoCl3(NMe2)2 (X = NMe2, dimethylamido)", "PBE0-D3(BJ)": 1.888}, {"member": "MoCl3(OH)2 (X = OH, hydroxo)", "PBE0-D3(BJ)": 1.833}, {"member": "MoCl3(OiPr)2 (X = OiPr, isopropoxo)", "PBE0-D3(BJ)": 1.802}]}]}